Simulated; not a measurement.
{"formula": "Mg10Si3O14(OH)4", "space_group": "Pnnm", "property": "relaxed structure and formation energy", "method": {"name": "r²SCAN", "program": "dft", "known_error": "On oxides and halides in our tests, it missed measured formation enthalpies by 0.07 eV per atom and volumes by 1% on average. Its competing phases and elements may have used any of our builds. Put on one zero, their energies agreed within 0.13 meV per atom in nine of ten, but about one magnetic run in fifty ended in another state."}, "notes": ["A learned potential took the relaxation's first steps, and DFT finished it. No distortion of lower symmetry was looked for, except any that an order of spins or orbitals brings, so the crystal may be unstable against one.", "The hull is built from a list of measured and predicted phases of these elements, in the same method. Most of those were relaxed by a learned potential and then loosely by DFT, which in a few left the potential's cell as it was.", "A label such as Mg1 counts that element's sites, in the structure's order.", "The measured crystal that matches it was made under high pressure, and may be only metastable at normal pressure.", "Our list of phases has no other structure of this formula, so none was compared.", "The gap in r²SCAN is typically 20 to 30% too narrow, by our tests."], "structure": {"cell": {"a": 5.098, "b": 13.979, "c": 8.718}, "sites": [["Mg", "4e", 0, 0, 0.3417], ["Mg", "4f", 0, 0.5, 0.3215], ["Mg", "4g", 0.3315, 0.1737, 0], ["Mg", "8h", 0.1577, 0.8235, 0.176], ["H", "8h", 0.0782, 0.1915, 0.3977], ["Si", "2a", 0, 0, 0], ["Si", "4g", 0.0144, 0.3763, 0], ["O", "4g", 0.0075, 0.2586, 0], ["O", "4g", 0.293, 0.5857, 0], ["O", "4g", 0.3043, 0.921, 0], ["O", "8h", 0.0181, 0.2475, 0.3413], ["O", "8h", 0.1447, 0.0733, 0.1452], ["O", "8h", 0.1681, 0.4135, 0.1565]], "relaxed_in": "r²SCAN", "before_relaxation": {"source": "a measured one from the Crystallography Open Database", "space_group": "Pnnm", "cell": {"a": 5.089, "b": 13.968, "c": 8.696}, "sites": [["Mg", "4e", 0, 0, 0.3419], ["Mg", "4f", 0, 0.5, 0.3213], ["Mg", "4g", 0.3306, 0.1735, 0], ["Mg", "8h", 0.1583, 0.8235, 0.1762], ["H", "8h", 0.0769, 0.1974, 0.3915], ["Si", "2a", 0, 0, 0], ["Si", "4g", 0.014, 0.3765, 0], ["O", "4g", 0.0069, 0.2592, 0], ["O", "4g", 0.2914, 0.5855, 0], ["O", "4g", 0.3043, 0.9208, 0], ["O", "8h", 0.0174, 0.2481, 0.3408], ["O", "8h", 0.1436, 0.0731, 0.1446], ["O", "8h", 0.1678, 0.4132, 0.1561]]}}, "values": {"formation_energy_eV_per_atom": -2.704, "energy_above_hull_meV_per_atom": 19, "cohesive_energy_eV_per_atom": 5.32, "band_gap_eV": 6.09, "gap_is_direct": true, "least_direct_gap_eV": 6.09, "density_g_per_cm3": 3.31, "volume_Å3_per_atom": 8.88, "magnetic_order": "none", "dimensions_of_bonding": 3, "is_polar": false, "nearest_neighbours_Å": {"H–O": 0.97, "Si–O": 1.65, "Mg–O": 1.97}, "neighbours": {"Mg1, Mg2 and Mg3": "6 O at 2.01 to 2.28 Å [MgO₆ octahedron, uneven bonds, angles 73 to 100°]", "Mg4": "6 O at 1.97 to 2.18 Å [MgO₆ octahedron, uneven bonds, angles 75 to 100°]", "H": "1 O at 0.97 Å, facing 1 O at 1.85 Å (O–H···O 177°)", "Si1": "6 O (4 at 1.79 and 2 at 1.90 Å) [SiO₆ octahedron]", "Si2": "4 O (2 at 1.65 and 2 at 1.66 Å) [SiO₄ tetrahedron]", "O1 and O6": "1 Si at 1.65 to 1.66 Å and 3 Mg at 2.03 to 2.12 Å", "O2": "1 Si at 1.65 Å and 2 Mg at 2.11 Å", "O3": "1 Si at 1.90 Å and 5 Mg (2 at 2.15, 2 at 2.18 and 1 at 2.28 Å)", "O4": "1 H at 0.97 Å and 3 Mg (2 at 1.97 and 1 at 2.01 Å)", "O5": "1 Si at 1.79 Å and 4 Mg (1 at 2.10, 1 at 2.12 and 2 at 2.13 Å)"}, "shortest_distances_of_other_pairs_Å": {"Mg–Mg": 2.76, "Mg–Si": 2.96, "Si–Si": 3.46}, "lowest_mixture_of_other_formulas": [{"formula": "Mg7Si2O8(OH)6", "space_group": "P6_3", "share_of_atoms": 0.552, "formation_energy_eV_per_atom": -2.456, "structure_is_from": "the Materials Project"}, {"formula": "Mg2SiO4", "space_group": "Pnma", "share_of_atoms": 0.333, "formation_energy_eV_per_atom": -3.079, "structure_is_from": "the Materials Project"}, {"formula": "MgO", "space_group": "Fm-3m", "share_of_atoms": 0.114, "formation_energy_eV_per_atom": -2.973, "structure_is_from": "the Materials Project"}], "energy_above_that_mixture_meV_per_atom": 19}, "measured": ["Measured at an unlisted temperature: a = 5.089 Å, b = 13.968 Å and c = 8.696 Å (Pacalo and Parise, American Mineralogist 77, 681, 1992; COD 9001445). That crystal was made under high pressure. The relaxed volume is 0.5% larger. In the measured cell, the relaxed fractional coordinates put every atom within 0.10 Å of its measured place.", "Measured: density 3.327 g/cm³ (superhydrous phase B).", "Measured: density 3.327 g/cm³ (superhydrous B, from X-ray cell).", "Measured: density 3.327 g/cm³ (superhydrous phase B, zero-pressure density).", "Measured: formation enthalpy -9328 kJ/mol, or -2.762 eV/atom (superhydrous B, 298 K, drop-solution calorimetry).", "Measured: formation enthalpy -9328 kJ/mol (superhydrous B, 298 K, drop-solution calorimetry).", "Measured on Mg10Si3H4O18 (Pnn2): volume 8.94 Å³/atom (diffraction)."], "notes_on_the_results": {"notes": ["Through its 6 O, each Mg shares edges with 5 to 7 Mg and 1 to 2 Si, and corners with 2 to 5 Mg (Mg–O–Mg 124 to 170°) and 2 to 4 Si. Through its 6 O, Si1 shares edges with 12 Mg, and corners with 2 Mg. Through its 4 O, Si2 shares corners with 11 Mg.", "The formation energy is relative to hcp Mg, H₂ molecules, diamond Si and O₂ molecules.", "The relaxed crystal is itself among the listed phases, one from the Materials Project, and the Materials Project or the COD lists a sample in its space group.", "No moments survive from a start with parallel spins.", "The band gap is direct, at Γ."]}, "run_times": {"relaxation_and_ground_state": ["The learned potential PET-MAD, first guess at the structure, which DFT may not use (70 atoms): 26 s on 4 vCPUs (AMD EPYC).", "r²SCAN single point (70 atoms, 16 k-points, spin-polarised): 52 s on 4 vCPUs (Intel Xeon Platinum 8488C).", "r²SCAN single point (70 atoms, 60 k-points): 24 s on 16 vCPUs (AMD EPYC).", "r²SCAN relaxation (70 atoms, 16 k-points, 4 steps): 10 s on 16 vCPUs (AMD EPYC).", "r²SCAN single point with band energies (70 atoms, 16 k-points, bands at 46 k-points): 28 s on 16 vCPUs (AMD EPYC).", "r²SCAN single point with band energies (70 atoms, 16 k-points, bands at 5 k-points): 30 s on 4 vCPUs (Intel Xeon 6975P-C).", "Together these used 24 vCPU-minutes."]}}